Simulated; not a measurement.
{"film": "amorphous In–Ga–Zn oxide (In:Ga:Zn = 1:1:4)", "defect": "one added H", "method": "Plane-wave PAW DFT in VASP 6.6.1, with the potentials In_d, Ga_d_GW, Zn, O and H, at 450 eV, in a periodic amorphous cell of about 72 metal atoms, made self-consistent at the one k-point (¼, ¼, ¼). Each run begins with a rough one in PBEsol, which in a charged cell gives a BRMIX warning, as it starts from neutral atoms. Every run is a single point at a structure that r²SCAN relaxed in our DFT code, in a cell that a learned potential had quenched. A defect's structure is a minimum from a search about one site. It needn't be the lowest there, nor its charge the stable one. The cell has one defect for about 100 O, and a uniform background cancels any charge. Its O are matched to the perfect film's by the least movement, which also names any vacant site, and a distance from the defect is from the nearest of that site and its H. r²SCAN and LAK are meta-GGAs, and HSE06 is a screened hybrid. A shift is a core electron's binding energy, as XPS sees it, less its element's mean in the perfect cell. An initial-state shift has no hole, and is that of the depth of r²SCAN's 1s level, for the metals too. A shift with the hole comes from the cost in total energy of taking an electron from one atom's O 1s, In 3d, Ga 2p or Zn 2p shell and out of the cell, while the valence electrons relax, without spin, and the atoms and the other core electrons are held. That cost less the 1s level's depth is set against its mean over eight O, or two atoms of that metal, drawn at random from the perfect cell, and the difference is added to the initial-state shift. A defect's cell is aligned with the perfect one on the levels of the half of the atoms that lie furthest from the defect. The atoms described are any hydroxyl's O, the nearest metal to any H on metal and, where electrons are trapped, the nearby metal or pair of metals whose spheres gain most s electrons in r²SCAN. Beside an H, those must also match the metals that hold the electrons in our DFT code. If that leaves no O or no metal, the most changed one is added, which is that within 4 Å whose 1s level the defect moves most, up or down. In, Ga and Zn count as bonded to O within 2.65, 2.35 and 2.5 Å, and to H within 2.45, 2.2 and 2.25, and H to O within 1.3.", "film's_making": "The film is modelled by 6 cubic, periodic and stoichiometric cells of 156 atoms, with no surface and no hydrogen of their own. A learned potential cooled each from a melt, at 10 K/ps from 1,900 to 700 K, at no pressure. 2 more of this film's cells were dropped for beginning to crystallise. r²SCAN relaxed the cells to zero pressure, though a cube keeps a shear stress of about 1 GPa, and aged them: it put a vacancy (neutral, and +2) or a proton at each O, or a hydride beside each metal atom, relaxed, undid that and relaxed again, and kept any form that was over 0.04 eV lower with no O–O or metal–metal bond. A wider search can still find lower ones. A sputtered or ALD film isn't made so, and its structure may differ.", "known_errors": "An initial-state shift can have the wrong sign beside a defect: in our first 450 or so defects, r²SCAN's hole added 0.4 to 1.0 eV at a hydroxyl, and took 0.3 to 1.0 eV from a metal with trapped electrons, 0.2 ± 0.1 from a hydride's metal and 0.1 ± 0.2 from an O beside a vacancy. Beside a charged defect that was alone, with no free carriers, the shifts would be roughly 0.2 eV higher for each positive charge and lower for each negative one, which can be 100% of them, and that isn't added. The few drawn atoms leave the zero of the shifts with a hole unsure by about 0.04 eV, or 8% of a shift of 0.5 eV. In five defects' cells, a cutoff of 600 eV or four k-points moved r²SCAN's shifts by at most 0.01 eV, or 2% of their mean size. Between gases, such shifts were within about 5% of those of PySCF with all electrons, though each metal had only two or three gases. No larger cell was tried, and no second code has repeated a film.", "lab_check": "Against hydroxyls' measured O 1s shifts in eight crystalline hydroxides and oxyhydroxides, r²SCAN's were 14% (0.16 eV) off on average, mostly too small, which passes our bar of 25%. LAK's and HSE06's were 12% off. In amorphous InGaZnO₄, ZnGa₂O₄ and ZnAl₂O₄, seven separations of O 1s from a metal's line, less the same in that metal's own oxide, were 92% (0.23 eV) off in r²SCAN, which misses that bar, though the sources themselves scatter by 0.1 to 0.3 eV. The shifts of metal–metal bonds in GaSe and InSe had the right sign and were 33% too small, but are too few for a test. No shift at a vacancy or a hydride was checked.", "series": "XPS shifts: added H atoms in amorphous In–Ga–Zn oxide (In:Ga:Zn = 1:1:4)", "cell": {"name": "cell 5, site 107", "atoms_with_no_defect": "In12 Ga12 Zn48 O84", "side_Å": 12.55, "film's_density_g/cm³": 5.7}, "charge": "−1", "hydrogen_is": "a hydroxyl", "atoms_within_4_Å_of_the_defect_or_described_below,_by_their_numbers_in_this_cell,_xyz_in_Å": "H 156: 0.00 0.00 0.00; O 117: -0.15 -0.90 -0.31; Zn 51: 0.99 -2.20 0.56; O 99: -2.40 0.49 -0.44; In 11: -1.39 -0.69 -2.14; Zn 68: 0.70 0.48 2.73; In 3: -2.53 -0.61 1.31; O 147: 1.03 2.11 1.79; O 150: 2.09 -1.06 1.82; O 138: -1.04 1.44 -2.54; O 107: -1.45 0.82 2.75; O 94: 0.98 -0.89 -3.17; Zn 46: 2.33 -1.54 -2.00; Zn 37: -2.24 2.45 -1.01; Zn 66: 0.20 2.84 -2.05; O 98: 1.77 -3.05 -0.96; O 85: -1.62 3.27 0.95; O 89: -0.93 -2.83 -2.48; O 132: 3.71 -0.85 -0.87; Ga 21: 3.77 -0.63 0.96; Zn 65: 2.86 2.21 1.62; In 9: -1.34 -2.43 3.01", "about_this_form": ["Its H is bonded as at charge +1, and metals nearby trap the two further electrons. Except in Ga-rich films with no In, such forms nearly always lie over their site's form at +1 in HSE06, even with the Fermi level at the conduction edge.", "The film doesn't go back once this defect is undone, so its changes include a lasting rearrangement."], "atoms": [{"line": "O 1s of atom 117", "is": "a hydroxyl's O", "neighbours_(and_how_many_O_each_metal_has)": "Zn at 1.93 Å (4 O), In at 2.22 Å (7 O); H at 0.965 Å", "from_the_defect_Å": 0.97, "in_the_perfect_film": "Zn at 1.92 Å (4 O), In at 2.10 Å (4 O), In at 2.14 Å (5 O), Zn at 2.27 Å (5 O)", "moved_from_there_Å": 2.15, "initial-state_shift_in_r²SCAN_eV": 0.56, "of_which_the_change_from_the_perfect_film_eV": -0.23, "shift_with_the_hole_eV": {"r²SCAN": 1.22, "LAK": 1.33, "HSE06": 1.25}}, {"line": "In 3d of atom 9", "is": "a metal with a share of the trapped electrons", "neighbours": "O at 2.07, 2.11 and 2.19 Å; nearest metal In at 2.75 Å", "from_the_defect_Å": 4.09, "in_the_perfect_film": "O at 2.03, 2.05, 2.09 and 2.10 Å; nearest metal Zn at 2.99 Å", "moved_from_there_Å": 0.43, "s_electrons_gained_in_r²SCAN": 0.12, "initial-state_shift_in_r²SCAN_eV": 0.43, "of_which_the_change_from_the_perfect_film_eV": -0.1, "shift_with_the_hole_eV": {"r²SCAN": -0.09, "LAK": -0.11, "HSE06": -0.08}}, {"line": "In 3d of atom 3", "is": "a metal with a share of the trapped electrons", "neighbours": "O at 2.07, 2.12, 2.30 and 2.40 Å; nearest metal In at 2.75 Å", "from_the_defect_Å": 2.91, "in_the_perfect_film": "O at 2.05, 2.09, 2.14, 2.18 and 2.26 Å; nearest metal Zn at 3.07 Å", "moved_from_there_Å": 0.11, "s_electrons_gained_in_r²SCAN": 0.1, "initial-state_shift_in_r²SCAN_eV": 0.31, "of_which_the_change_from_the_perfect_film_eV": 0.03, "shift_with_the_hole_eV": {"r²SCAN": -0.2, "LAK": -0.22, "HSE06": -0.23}}], "other_atoms_within_4_Å": {"columns": "the atom (and its neighbours), its distance from the defect in Å, its initial-state shift in r²SCAN, and the change in that from the perfect film, in eV", "rows": ["Zn 51 (4 O) 2.48 0.42 -0.13", "O 99 (In2Zn2) 2.49 -0.39 -0.41", "In 11 (7 O, was 6 O) 2.64 -0.03 -0.17", "Zn 68 (4 O, was 5 O) 2.85 0.64 0.48", "O 147 (InZn2) 2.95 0.07 0.20", "O 150 (GaZn3) 2.97 0.61 0.29", "O 138 (In2Zn2) 3.10 -0.23 -0.02", "O 107 (InGaZn2) 3.22 0.21 0.02", "O 94 (InZn3) 3.43 -0.19 -0.35", "Zn 46 (4 O) 3.44 -0.48 -0.12", "Zn 37 (5 O) 3.47 -0.05 0.00", "Zn 66 (4 O) 3.51 0.05 0.05", "O 98 (InZn3) 3.65 -0.46 -0.38", "O 85 (InGaZn2) 3.77 0.25 -0.05", "O 89 (InZn3) 3.87 -0.03 -0.23", "O 132 (InGaZn) 3.91 -0.42 0.04", "Ga 21 (4 O) 3.94 0.05 0.18", "Zn 65 (3 O) 3.96 0.61 0.17"]}, "initial-state_shifts_in_r²SCAN_of_the_cell's_83_O_other_than_a_hydroxyl's": {"mean_change_from_the_perfect_film_of_the_10_within_4_Å_eV": -0.09, "greatest_eV": {"here": 0.84, "at_the_same_sites_in_the_perfect_film": 0.85}, "number_over_+0.8_eV": {"here": 1, "at_the_same_sites_in_the_perfect_film": 1}}, "rough_addition_to_the_shifts_beside_the_defect_if_it_were_alone,_with_no_background_or_free_carriers,_as_a_point_charge_in_the_film's_calculated_static_permittivity_eV": -0.22, "mean_seconds_for_one_hole_on_16_vCPUs,_with_the_last_two_starting_from_r²SCAN's_orbitals": {"the start in PBEsol": 229, "r²SCAN": 399, "LAK": 460, "HSE06": 2638}, "run_times": ["r²SCAN ground state, with core levels and field gradients, in VASP, 2 runs (156 to 157 atoms): 363 to 602 s each on 16 vCPUs (AMD EPYC).", "single points with a core hole in r²SCAN, then LAK, then HSE06, in VASP, 3 runs (157 atoms): 3,186 to 4,253 s each on 16 vCPUs (AMD EPYC, Intel Xeon).", "LAK ground state, with core levels and field gradients, in VASP (157 atoms): 570 s on 16 vCPUs (Intel Xeon).", "HSE06 ground state, with core levels and field gradients, in VASP (157 atoms): 2,842 s on 16 vCPUs (Intel Xeon)."]}